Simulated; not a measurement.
{"title": "The residual resistivity of Mo (bcc) with Al on sites of Mo, 12.0 for each 100 of all its sites", "composition, at.%": {"Mo": 88.0, "Al": 12.0}, "the perfect crystal": "Mo (bcc), Im-3m (229)", "series": ["The residual resistivity of Mo (bcc) with Al on sites of Mo", "The residual resistivity of Mo (bcc) with defects, about 12 for each 100 of all the crystal's sites", "The residual resistivity of metals with Al on sites of the host, about 12 for each 100 of all the crystal's sites"], "method": "The Kubo–Greenwood formula, summed by our own script on the levels and velocities of plane-wave PAW DFT in VASP 6.6.1, in r²SCAN, PBEsol and LDA, all on structures that PBEsol relaxed at 400 eV on 2×2×2 k-points. Each method has one self-consistent run on each cell, on 8 other inequivalent k-points, at 400 eV, with a Gaussian smearing of 0.1 eV and the PBE PAW datasets Al and Mo. The runs have no spin, and no moments were tried. A periodic cell conducts perfectly by itself, so each one's conductivity, as a mean over directions, was summed with an added scattering rate η of 0.1 to 0.5 eV (a Lorentzian's half width), and fitted to 1/(ρ + aη) + cη. The result is the cells' mean ρ, and the extrapolation is our own. The atoms are at rest, so it leaves out phonons, as well as grain boundaries, surfaces, spin–orbit coupling and localisation beyond the cell.", "structures found by": "Three supercells of different shapes each had 200 Mo sites. In each, 24 random Mo atoms were replaced by Al. Each cell was shaken and relaxed on the learned potential PET-MAD, and PBEsol then relaxed its atoms and its cell. The disorder is frozen in, and wasn't annealed. We didn't calculate whether the crystal would hold so much, or would hold it in this form, so a real film may instead have other defects, clusters or a second phase.", "our tests": "We compared about 680 of our results with about 3 defects for each 100 sites, in PBEsol, with the dilute limit by another method and program, which they needn't match exactly. In hosts with ample carriers, about 530 defects with no spin gave a median of 0.99 times that limit, with four fifths between 0.78 and 1.22 times, and all between 0.3 and 2.5. Another 70 weak scatterers, whose limit is under 5 µΩ·cm, gave 0.8 to 2.3 times, and 34 that were run with spin 0.2 to 1.9. In semimetals and other hosts with few carriers, 46 gave 0.1 to 3.3 times. That leaves out the cases that we call unresolved and ten whose guests lay in another place, and no larger amount was compared. The functionals share these errors, so their spread is no bound on them.", "lab check": "This method narrowly passed its lab check on crystals. r²SCAN (or PBEsol, for three with moments) was off by a factor of 1.32 on average, where our limit for passing is 1.35, against the measured residual resistivities of 21 crystals with 2 to 26% of vacancies or solutes. It gave 0.6 to 1.3 times the measured value, but 3.5 times for one nitride whose perfect crystal is unstable. It put in the right order all ten pairs that differ only in amount, and whose measured values differ by over 20%. None had interstitials or exchanged atoms, and none was of NiAl, TiN, Ru, Mo, Rh or Ir.", "results": {"r²SCAN": {"the residual resistivity, in µΩ·cm": 80.7, "the same from each cell alone, µΩ·cm": [86.2, 84.0, 71.9], "the same from η of 0.2 to 0.6 eV, µΩ·cm": 82.7, "the same for the perfect crystal, which should give zero, µΩ·cm": 0.1, "states at the Fermi level, per eV and atom": 0.55, "the perfect crystal's states there": 0.52}, "PBEsol": {"the residual resistivity, in µΩ·cm": 78.1, "the same from each cell alone, µΩ·cm": [83.3, 81.7, 69.3], "the same from η of 0.2 to 0.6 eV, µΩ·cm": 80.0, "the same for the perfect crystal, which should give zero, µΩ·cm": 0.1, "states at the Fermi level, per eV and atom": 0.59, "the perfect crystal's states there": 0.57}, "LDA": {"the residual resistivity, in µΩ·cm": 77.3, "the same from each cell alone, µΩ·cm": [82.4, 81.2, 68.4], "the same from η of 0.2 to 0.6 eV, µΩ·cm": 79.1, "the same for the perfect crystal, which should give zero, µΩ·cm": 0.1, "states at the Fermi level, per eV and atom": 0.59, "the perfect crystal's states there": 0.57}}, "the methods' range, as % of their mean": 4, "the resistivity over the number of defects for each 100 of all the sites, µΩ·cm": {"r²SCAN": 6.7, "PBEsol": 6.5, "LDA": 6.4}, "each element's rough share of the states at the Fermi level within the atoms' spheres, in r²SCAN, %": {"Mo": 100, "Al": 0}, "the relaxed cells, in PBEsol": {"density, g/cm³": 9.64, "the perfect crystal's density, g/cm³": 10.5, "swelling over the perfect crystal with as many sites, % by volume (unsure by 0.5 points or more)": -0.7, "the largest principal strain of any cell against the perfect crystal, at equal volumes, % (unsure by up to 2 points)": 0.1, "rms move of the atoms from their sites, Å": 0.05, "shortest and typical distance from an atom of the first element to the nearest of the second, Å": {"Al–Al": [2.7, 2.93], "Al–Mo": [2.67, 2.7], "Mo–Mo": [2.59, 2.65]}}, "the first cell": {"vectors, Å": [[-3.109, -6.23, -12.475], [3.111, -12.448, 6.232], [-14.008, -1.554, 4.68]], "atoms, Å": [["Al", -1.58, -14.03, -7.81], ["Al", -12.45, -12.45, -6.24], ["Al", -12.46, -18.67, 0.03], ["Al", -9.34, -15.57, -3.11], ["Al", -13.97, -14.0, -1.58], ["Al", -9.33, -9.35, -6.24], ["Al", -1.58, -7.79, -7.78], ["Al", 0.02, -12.46, -3.14], ["Al", -6.23, -15.56, 3.11], ["Al", 0.03, -12.44, -0.01], ["Al", -14.0, -7.75, -1.57], ["Al", -12.47, -9.38, -0.01], ["Al", -3.08, -6.23, -3.13], ["Al", -3.1, -12.45, 3.11], ["Al", -12.49, -9.34, 3.11], ["Al", -10.85, -10.87, 4.71], ["Al", -3.08, -6.22, 0.0], ["Al", -6.23, -12.45, 6.23], ["Al", -9.38, -6.24, 3.09], ["Al", -6.21, -6.22, 3.12], ["Al", -1.59, -1.56, -1.57], ["Al", -9.36, -12.44, 9.36], ["Al", -6.22, -9.31, 6.22], ["Al", -1.59, -7.79, 4.67], ["Mo", -9.39, -18.64, -3.16], ["Mo", -7.73, -17.14, -4.66], ["Mo", -6.29, -15.58, -6.23], ["Mo", -6.25, -18.7, -3.14], ["Mo", -4.64, -17.12, -4.69], ["Mo", -3.13, -15.59, -6.21], ["Mo", -1.5, -17.12, -4.68], ["Mo", -14.0, -14.02, -4.63], ["Mo", -14.02, -17.07, -1.53], ["Mo", -12.43, -15.63, -3.14], ["Mo", -10.88, -13.98, -4.65], ["Mo", -9.4, -12.46, -6.29], ["Mo", -7.73, -10.89, -7.79], ["Mo", -6.23, -9.34, -9.34], ["Mo", -4.67, -7.78, -10.97], ["Mo", -10.87, -17.13, -1.51], ["Mo", -7.74, -13.98, -4.67], ["Mo", -6.25, -12.43, -6.23], ["Mo", -4.66, -10.94, -7.79], ["Mo", -3.13, -9.35, -9.37], ["Mo", -7.76, -17.13, -1.55], ["Mo", -6.26, -15.57, -3.1], ["Mo", -4.67, -14.01, -4.72], ["Mo", -3.11, -12.43, -6.21], ["Mo", -1.56, -10.88, -7.83], ["Mo", -4.67, -17.11, -1.57], ["Mo", -3.13, -15.56, -3.11], ["Mo", -1.58, -14.03, -4.74], ["Mo", -0.03, -15.49, -3.1], ["Mo", -15.55, -9.3, -6.19], ["Mo", -13.98, -7.82, -7.78], ["Mo", -14.02, -10.88, -4.68], ["Mo", -12.4, -9.39, -6.23], ["Mo", -10.92, -7.76, -7.81], ["Mo", -12.43, -12.46, -3.18], ["Mo", -10.88, -10.89, -4.64], ["Mo", -7.75, -7.76, -7.81], ["Mo", -6.24, -6.22, -9.36], ["Mo", -12.41, -15.62, 0.0], ["Mo", -10.96, -14.0, -1.54], ["Mo", -9.33, -12.5, -3.12], ["Mo", -7.77, -10.91, -4.65], ["Mo", -6.27, -9.33, -6.22], ["Mo", -4.62, -7.8, -7.82], ["Mo", -3.16, -6.22, -9.33], ["Mo", -10.88, -17.1, 1.59], ["Mo", -9.32, -15.56, -0.04], ["Mo", -7.76, -13.98, -1.54], ["Mo", -6.21, -12.45, -3.12], ["Mo", -4.67, -10.9, -4.68], ["Mo", -3.16, -9.35, -6.22], ["Mo", -7.8, -17.14, 1.53], ["Mo", -6.2, -15.57, 0.03], ["Mo", -4.67, -14.0, -1.59], ["Mo", -3.08, -12.43, -3.1], ["Mo", -1.59, -10.9, -4.7], ["Mo", -3.1, -15.57, -0.01], ["Mo", -1.59, -14.03, -1.57], ["Mo", -0.01, -15.5, -0.01], ["Mo", -13.97, -7.78, -4.63], ["Mo", -12.5, -6.25, -6.25], ["Mo", -14.02, -10.97, -1.57], ["Mo", -12.46, -9.36, -3.1], ["Mo", -10.91, -7.77, -4.67], ["Mo", -9.36, -6.27, -6.24], ["Mo", -12.41, -12.38, -0.02], ["Mo", -10.87, -10.91, -1.57], ["Mo", -9.34, -9.33, -3.16], ["Mo", -7.77, -7.77, -4.65], ["Mo", -6.23, -6.22, -6.25], ["Mo", -4.67, -4.68, -7.8], ["Mo", -12.4, -15.59, 3.13], ["Mo", -10.95, -14.02, 1.55], ["Mo", -9.33, -12.45, 0.01], ["Mo", -7.78, -10.89, -1.55], ["Mo", -6.22, -9.33, -3.1], ["Mo", -4.67, -7.8, -4.71], ["Mo", -3.1, -6.19, -6.18], ["Mo", -9.29, -15.55, 3.1], ["Mo", -7.82, -13.99, 1.55], ["Mo", -6.22, -12.44, 0.0], ["Mo", -4.66, -10.9, -1.57], ["Mo", -3.12, -9.29, -3.12], ["Mo", -1.51, -7.83, -4.71], ["Mo", -4.68, -14.0, 1.5], ["Mo", -3.08, -12.43, 0.04], ["Mo", -1.58, -10.87, -1.58], ["Mo", -0.03, -9.42, -3.11], ["Mo", -1.54, -14.04, 1.55], ["Mo", 1.59, -14.01, 1.61], ["Mo", -15.58, -6.25, -3.18], ["Mo", -12.42, -6.2, -3.12], ["Mo", -10.9, -7.78, -1.6], ["Mo", -9.3, -6.19, -3.09], ["Mo", -7.77, -4.7, -4.7], ["Mo", -12.42, -12.4, 3.09], ["Mo", -10.85, -10.93, 1.59], ["Mo", -9.36, -9.34, -0.03], ["Mo", -7.79, -7.78, -1.56], ["Mo", -6.18, -6.21, -3.11], ["Mo", -4.69, -4.66, -4.7], ["Mo", -10.95, -13.99, 4.67], ["Mo", -9.31, -12.44, 3.12], ["Mo", -7.77, -10.9, 1.57], ["Mo", -6.23, -9.34, 0.01], ["Mo", -4.68, -7.8, -1.57], ["Mo", -1.54, -4.63, -4.71], ["Mo", -9.33, -15.55, 6.22], ["Mo", -7.84, -14.0, 4.67], ["Mo", -6.17, -12.47, 3.16], ["Mo", -4.69, -10.89, 1.52], ["Mo", -3.11, -9.29, -0.02], ["Mo", -1.45, -7.79, -1.55], ["Mo", -4.63, -14.04, 4.7], ["Mo", -1.55, -10.85, 1.53], ["Mo", 0.01, -9.41, 0.01], ["Mo", -1.48, -14.0, 4.7], ["Mo", -0.07, -12.46, 3.07], ["Mo", -12.42, -12.44, 6.28], ["Mo", -14.01, -4.69, -1.55], ["Mo", -14.09, -7.77, 1.51], ["Mo", -12.42, -6.23, 0.02], ["Mo", -10.91, -4.69, -1.54], ["Mo", -10.93, -7.79, 1.51], ["Mo", -9.32, -6.22, 0.06], ["Mo", -7.76, -4.7, -1.55], ["Mo", -6.27, -3.08, -3.12], ["Mo", -9.36, -9.26, 3.1], ["Mo", -7.77, -7.82, 1.52], ["Mo", -6.18, -6.23, 0.04], ["Mo", -4.7, -4.65, -1.57], ["Mo", -3.15, -3.18, -3.13], ["Mo", -10.92, -14.01, 7.75], ["Mo", -9.27, -12.44, 6.29], ["Mo", -7.86, -10.89, 4.64], ["Mo", -6.24, -9.3, 3.18], ["Mo", -4.66, -7.82, 1.56], ["Mo", -1.5, -4.6, -1.56], ["Mo", -7.78, -14.05, 7.82], ["Mo", -4.66, -10.87, 4.65], ["Mo", -3.14, -9.4, 3.09], ["Mo", -1.52, -7.79, 1.61], ["Mo", -0.07, -6.23, 0.0], ["Mo", -3.16, -12.45, 6.2], ["Mo", -1.52, -10.83, 4.67], ["Mo", -0.01, -9.37, 3.1], ["Mo", -0.05, -12.44, 6.24], ["Mo", 1.62, -10.89, 4.69], ["Mo", -13.99, -4.68, 1.56], ["Mo", -12.39, -6.26, 3.14], ["Mo", -10.93, -4.65, 1.54], ["Mo", -9.34, -3.07, -0.05], ["Mo", -12.44, -9.32, 6.28], ["Mo", -10.94, -7.83, 4.71], ["Mo", -7.79, -4.63, 1.52], ["Mo", -6.23, -3.11, 0.01], ["Mo", -10.92, -10.89, 7.73], ["Mo", -9.26, -9.28, 6.24], ["Mo", -7.8, -7.79, 4.64], ["Mo", -4.67, -4.62, 1.55], ["Mo", -3.14, -3.16, 0.02], ["Mo", -7.81, -10.86, 7.78], ["Mo", -4.58, -7.77, 4.69], ["Mo", -3.17, -6.23, 3.06], ["Mo", -1.51, -4.65, 1.59], ["Mo", 0.01, -3.14, 0.02], ["Mo", -0.02, -6.2, 3.09], ["Mo", -12.51, -3.08, 3.13], ["Mo", -12.39, -6.21, 6.24], ["Mo", -10.94, -4.64, 4.67], ["Mo", -9.36, -3.14, 3.11], ["Mo", -7.77, -1.57, 1.6], ["Mo", -7.81, -4.64, 4.64], ["Mo", -6.23, -3.16, 3.17], ["Mo", -4.67, -1.54, 1.56], ["Mo", -3.13, -6.25, -12.44]]}, "run_times": ["relaxations with the learned potential PET-MAD, and not DFT, 4 runs (200 atoms): 28 to 41 s each on 4 vCPUs (AMD EPYC).", "PBEsol relaxation, in VASP, 8 runs (200 atoms): 406 to 2,061 s each on 32 vCPUs (AMD EPYC, Intel Xeon).", "r²SCAN single point with optical matrix elements, in VASP, 6 runs (200 atoms): 2,181 to 3,185 s each on 32 vCPUs (AMD EPYC, Intel Xeon).", "PBEsol single point with optical matrix elements, in VASP, 6 runs (200 atoms): 1,168 to 3,030 s each on 32 vCPUs (AMD EPYC, Intel Xeon).", "LDA single point with optical matrix elements, in VASP, 6 runs (200 atoms): 1,130 to 3,092 s each on 32 vCPUs (AMD EPYC)."]}